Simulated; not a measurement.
{"formula": "Ba2Ag3AuSb4", "space_group": "P-4m2", "property": "plasma frequency and Fermi velocity", "method": {"name": "r²SCAN+rVV10", "program": "The DFT code and BoltzTraP2 26.3.1", "known_error": "In our tests on 28 metals, its plasma frequencies missed the measured ones by 13% in the median and were mostly too high, most of all in the magnets Fe and FeSn, at 1.7 and 2.6 times the measured."}, "notes": ["BoltzTraP2 interpolated the bands from 495 irreducible k-points. The sums over the Fermi surface are at 300 K, without spin–orbit coupling. The plasma frequency is Drude's, unscreened. All electrons are taken to have one mean free path λ, which isn't calculated. Correlations that make electrons heavier are left out."], "values": {"plasma_frequency_eV": 4.23, "rms_fermi_velocity_1e5_m_per_s": 7.42, "resistivity_times_mean_free_path_1e-16_ohm_m2": 22.2, "lowest_plasma_frequency_eV": 2.07, "highest_plasma_frequency_eV": 4.97, "resistivity_times_mean_free_path_along_best_axis_1e-16_ohm_m2": 16.6, "resistivity_times_mean_free_path_along_worst_axis_1e-16_ohm_m2": 70.2}, "structure": {"cell": {"a": 4.845, "c": 11.359}, "sites": [["Ba", "2g", 0, 0.5, 0.2411], ["Ag", "1a", 0, 0, 0], ["Ag", "2g", 0, 0.5, 0.6318], ["Au", "1b", 0.5, 0.5, 0], ["Sb", "1c", 0.5, 0.5, 0.5], ["Sb", "1d", 0, 0, 0.5], ["Sb", "2g", 0, 0.5, 0.8713]], "relaxed_in": "r²SCAN+rVV10", "starting_structure": "a calculated one from the Alexandria database"}, "ground_state": {"method": "r²SCAN+rVV10", "program": "dft", "energy_above_hull_meV_per_atom": 24, "magnetic_order": "none"}, "notes_on_the_results": {"notes": ["The plasma frequency is 4.97 eV in the ab plane and 2.07 along c, with a root mean square of 4.23. On their own k-mesh, these sums have 0.33 states per eV and atom at the Fermi level.", "The resistivity times λ is 16.6 × 10⁻¹⁶ Ω m² in the ab plane and 70.2 along c, with a harmonic mean of 22.2."]}, "run_times": {"this_property": ["r²SCAN+rVV10 single point with band energies, 7 runs (10 atoms, 192 k-points): from 12 s (bands at 40 k-points) to 48 s (bands at 320 k-points) on 16 vCPUs (AMD EPYC), summing to 3.9 min.", "BoltzTraP2, band interpolation and Boltzmann transport, 4 runs (10 atoms, 6 bands): from 6 s (90 irreducible k-points) to 9 s (216 irreducible k-points) on 4 vCPUs (AMD EPYC), summing to 28 s.", "Together these used 63 vCPU-minutes."]}}